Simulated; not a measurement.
{"step": "RuCl2(CO)3* + AlCl2* → RuCl(CO)3* + AlCl3*", "face": "RuAl(110)", "about": "Part of a network of reactions for the thermal atomic layer deposition of RuAl on itself. The slab was cut from the crystal at rev-vdW-DF2's lattice (a = 2.993 Å), and is 6.3 Å thick, with its lowest 50% of atoms held and Al and Ru outermost. In rev-vdW-DF2 its surface energy is 42% above that of the lowest face that was tried, (100), at chemical potentials midway between those of the film's equilibria with its two neighbouring solids. In rev-vdW-DF2's tests of this slab with Cl, CO and an adatom, a finer k-mesh than the energies' moved an energy of adsorption by up to 0.007 eV (0.4%), a wider cell (where the site was the same) by 0.01 eV (0.6%), and more held layers by 0.05 eV (2.7%), where the percentages are of those energies' mean size. The clean slab has no moment in rev-vdW-DF2, but r²SCAN+rVV10 has a magnetic state that is 1 meV an atom lower, which isn't used.", "method": "Plane-wave PAW DFT in our DFT code. rev-vdW-DF2 made the structures and vibrations, from starts that learned potentials proposed, and r²SCAN+rVV10, optB88-vdW and RPBE are single points on those structures. optB88-vdW is close kin to rev-vdW-DF2, so their agreement shows little, and RPBE has no dispersion, so it binds large fragments too weakly. A star marks what is adsorbed. Each fragment is alone in its cell on a clean face, where a film that grows is crowded and rough. Energies are electronic, with no zero-point energy unless they say so. The slab is Al56Ru56, with its lowest 56 atoms held, in a cell of 1.77 nm² by 25 Å, with a dipole correction. Its k-mesh is 2×2 shifted for structures and 3×3 shifted for energies, which are extrapolated from a Gaussian smearing of 0.2 eV. Each energy had a search for lower electronic states. rev-vdW-DF2's also tested for a magnet, and the other methods have spin only where it found one. Wavenumbers are with the slab held still, so by the reduced mass the stretch of a bond to one of its atoms is too low, by up to about half where that atom is much the lighter. Reactants and products are each at their lowest found, and apart, from runs that aren't among those timed here. For a metal complex that any cycle doses, a whole silane, H2, O2, O3 and N2O, that is only among the forms in which it lands from the gas. Atoms count as bonded within 1.22 times the sum of their covalent radii plus 0.1 Å, and hollows of different stacking aren't told apart.", "search": "The learned potential PET-MAD began 36 scans and 80 guesses with the bonds half made, and refined the lowest, which it also tried at 24 other places. Another learned potential climbed from 32 copies of the lowest tops. DFT tried 3 of the lowest paths, and a lower one may exist. Moves between sites and conformers are taken to be faster than the step. One calculator jumped between all these structures, which is the likely cause of any warning on its trajectory's energy.", "known_errors": ["Against 15 barriers of small molecules on Ru, Rh, Ir and NiAl, derived from measurements (three are those of functionals that match molecular beams, one of them RPBE), the mean absolute error was 0.41 eV (46% of the mean size) in rev-vdW-DF2, 0.50 (55%) in r²SCAN+rVV10, 0.35 (39%) in optB88-vdW and 0.16 (18%) in RPBE. On average rev-vdW-DF2 put the 7 from the gas 0.56 eV (77%) too low, the 5 splittings on the surface 0.29 eV (31%) too low and the 3 recombinations 0.28 eV (22%) too high. In rev-vdW-DF2, 29 differences between them of over 0.2 eV (0.87 on average) were 58% off, and 86% had the right sign. So rev-vdW-DF2 missed our pass mark (0.2 eV and 25%, with differences under 50% off and 85% right in sign). RPBE met it. Trends between faces are barely tested. No measured case had a halogen, a precursor or a large ligand, or was on Mo or a silicide.", "In all 26 whole reactions that were checked against tabulated enthalpies (of metal halides, carbonyls and RuO₄), all four methods put the way from the gaseous precursor to the film too far uphill, by a mean 1.6 to 1.9 eV a molecule (47% to 57% of the mean size). Their spread doesn't show this error, and how it's shared among the steps is unknown.", "A random 162 steps were searched again on PET-MAD alone, about three times as hard and from another seed. In rev-vdW-DF2 its top was over 0.1 eV lower (about 14% of a typical barrier) in 24, and that much higher in 11. Only 10 of the lower ones were converged saddles that lead to the products, and those were at most 0.5 eV lower.", "As a test of the program alone, VASP made r²SCAN+rVV10 single points on the same structures for 1099 steps of smaller fragments without spin. Its barriers differed from our DFT code's by a mean 0.004 eV (0.6% of their mean size), and by at most 0.03."], "outcome": "The top is a saddle that was converged on DFT's forces, with a negative curvature along its mode. DFT relaxations from its two sides gave the structures before and after it. Those could stop at 0.05 eV/Å, so either may be a shelf and no true minimum.", "top_above_the_reactants_eV": {"rev-vdW-DF2": 0.3, "r²SCAN+rVV10": 0.44, "optB88-vdW": 0.24, "RPBE": 0.36, "range": "0.20 eV, 60% of their mean size (0.20 eV without RPBE)"}, "reaction_energy_eV": {"rev-vdW-DF2": -0.77, "r²SCAN+rVV10": -0.9, "optB88-vdW": -0.75, "RPBE": -0.52, "range": "0.38 eV, 52% of their mean size (0.15 eV without RPBE)", "signs": "agree"}, "rates": {"about": "By transition-state theory, at kT/h over the highest in free energy of the top and the two sides, with no tunnelling, diffusion or count of equivalent paths. Where two fragments meet, a constant is per site, and is to be multiplied by both coverages. The adsorbate's atoms vibrate harmonically on a rigid slab, with imaginary modes and those under 50 cm⁻¹ raised to that, which understates the entropy of what is loosely bound.", "°C": [200, 300, 400], "forward": {"rev-vdW-DF2_zero_point_change_to_the_top_eV": -0.01, "rev-vdW-DF2_prefactor_over_the_top_at_300_°C_per_s": "3.3e+12", "log10_rate_constant_per_s": {"rev-vdW-DF2": [9.4, 10.0, 10.3], "r²SCAN+rVV10": [7.8, 8.7, 9.2], "optB88-vdW": [10.0, 10.5, 10.8], "RPBE": [8.7, 9.4, 9.8], "range": [2.2, 1.8, 1.6], "range_without_RPBE": [2.2, 1.8, 1.6]}}, "backward": {"rev-vdW-DF2_zero_point_change_to_the_top_eV": 0.0, "rev-vdW-DF2_prefactor_over_the_top_at_300_°C_per_s": "3.1e+13", "log10_rate_constant_per_s": {"rev-vdW-DF2": [2.0, 4.1, 5.5], "r²SCAN+rVV10": [-0.9, 1.6, 3.4], "optB88-vdW": [2.9, 4.8, 6.1], "RPBE": [4.0, 5.7, 6.9], "range": [4.9, 4.1, 3.5], "range_without_RPBE": [3.8, 3.2, 2.7]}}}, "in_rev-vdW-DF2": {"apart": {"RuCl2(CO)3*": "Ru to 2 Al and 2 Ru; C to 1 Al and 2 Ru (×2); O to 1 Ru (×2); Cl to 2 Ru (×2)", "AlCl2*": "Al to 2 Al and 2 Ru; Cl to 1 Ru", "AlCl3*": "Al to 1 Al and 2 Ru; Cl to 1 Ru (×2)", "RuCl(CO)3*": "Ru to 2 Al and 2 Ru; C to 1 Al and 2 Ru (×3); O to 1 Ru (×2); Cl to 2 Ru"}, "along_the_path": {"before": {"eV_against_the_top_on_the_structures_mesh": -0.05, "parting_Ru1–Cl8_Å": 2.68, "forming_Cl8–Al10_Å": 3.18, "bonded": "Ru to 2 Al and 2 Ru; C to 1 Al and 2 Ru (×2); O to 1 Ru (×2); Cl to 2 Ru (×2); Al to 2 Al and 2 Ru"}, "top": {"eV_against_the_top_on_the_structures_mesh": 0.0, "parting_Ru1–Cl8_Å": 2.65, "forming_Cl8–Al10_Å": 2.86, "bonded": "Ru to 2 Al and 2 Ru; C to 1 Al and 2 Ru (×2); O to 1 Ru (×2); Cl to 1 Ru; Cl to 2 Ru; Al to 2 Al and 2 Ru; Cl to 1 Al"}, "after": {"eV_against_the_top_on_the_structures_mesh": -0.23, "parting_Ru1–Cl8_Å": 3.92, "forming_Cl8–Al10_Å": 2.29, "bonded": "Ru to 2 Al and 2 Ru; C to 1 Al and 2 Ru (×2); O to 1 Ru (×2); Cl to 1 Ru; Cl to 2 Ru; Al to 1 Al and 1 Ru; Cl to 1 Al and 1 Ru"}}, "at_the_top": {"bonds_to_the_slab_Å": {"Ru1–Al(s)": [2.63, 2.74], "Ru1–Ru(s)": [2.83, 2.85], "C2–Ru(s)": [2.06, 2.34], "C2–Al(s)": [2.35], "O3–Ru(s)": [2.21], "C4–Ru(s)": [2.09, 2.28], "C4–Al(s)": [2.33], "O5–Ru(s)": [2.21], "Cl8–Ru(s)": [2.45], "Cl9–Ru(s)": [2.46, 2.55], "Al10–Ru(s)": [2.49, 2.61], "Al10–Al(s)": [2.86, 3.0], "Cl12–Al(s)": [2.78]}, "own_bonds_Å": {"Ru1–C2": 2.0, "C2–O3": 1.25, "Ru1–C4": 2.01, "C4–O5": 1.25, "Ru1–C6": 1.91, "C6–O7": 1.15, "Ru1–Cl8": 2.65, "Ru1–Cl9": 2.69, "Al10–Cl11": 2.13, "Al10–Cl12": 2.23}, "bader_charge_e": -1.77, "bader_charges_e": {"Ru1": 0.34, "C2": 0.34, "O3": -1.06, "C4": 0.33, "O5": -1.05, "C6": 0.97, "O7": -1.08, "Cl8": -0.51, "Cl9": -0.46, "Al10": 2.03, "Cl11": -0.8, "Cl12": -0.8}, "work_function_eV": {"clean": 4.91, "with_it": 5.58}, "d_band_centre_of_the_bonded_atoms_when_clean_eV": -0.83, "largest_move_of_a_slab_atom_Å": 0.24, "wavenumbers_cm-1": "17 31 53 55 56 78 91 97 106 109 121 130 143 156 167 171 176 202 211 217 289 298 320 369 376 381 396 398 437 456 498 509 590 1440 1447 2010", "structure_Å": "Ru1 0.00 0.00 2.05; C2 -0.10 -1.95 1.60; O3 -0.60 -2.95 2.16; C4 -1.90 0.51 1.63; O5 -3.00 0.41 2.20; C6 -0.41 -0.37 3.88; O7 -0.71 -0.63 4.96; Cl8 2.63 -0.20 2.34; Cl9 0.32 2.67 2.13; Al10 5.11 1.18 2.03; Cl11 6.03 0.10 3.61; Cl12 4.11 3.03 2.77; Al(s) -1.17 -0.81 -0.16; Al(s) 1.34 0.97 -0.13; Ru(s) 1.28 -1.65 0.11; Ru(s) -1.12 1.83 0.20; Ru(s) -1.12 -3.38 0.05; Ru(s) -3.53 0.13 0.07; Ru(s) 3.71 0.04 0.15; Ru(s) 1.25 3.56 0.03; Al(s) 3.74 2.69 0.03; Al(s) 6.18 -0.76 0.00; Ru(s) 6.27 1.85 -0.08"}}, "notes": ["Whatever has over nine atoms other than H is in a wider cell than the rest. Each energy is taken against its own cell's clean slab."], "doubts": ["Some of these results are doubtful; see the notes after them."], "notes_on_the_results": {"doubts": ["On a rigid slab the saddle has no imaginary mode, so its lowest one is left out of the rates."]}, "run_times": ["a search for a fragment's poses with the learned potential PET-MAD (121 atoms): 1,411 s on 16 vCPUs (AMD EPYC).", "a search for a step's saddles with the learned potential PET-MAD (124 atoms): 3,929 s on 16 vCPUs (Intel Xeon).", "rev-vdW-DF2 search for a saddle and its ends in our DFT code, with the learned potential PET-MAD choosing the steps (124 atoms): 2,255 s on 16 vCPUs (Intel Xeon).", "rev-vdW-DF2 relaxation of a slab in our DFT code (112 atoms): 59 s on 16 vCPUs (Intel Xeon).", "rev-vdW-DF2 single point on a slab in our DFT code, with a search for lower electronic states, 3 runs (112 to 124 atoms): 43 to 1,091 s each on 16 vCPUs (AMD EPYC, Intel Xeon).", "r²SCAN+rVV10 single point on a slab in our DFT code, with a search for lower electronic states, 2 runs (112 to 124 atoms): 177 to 289 s each on 16 vCPUs (AMD EPYC).", "optB88-vdW single point on a slab in our DFT code, with a search for lower electronic states, 2 runs (112 to 124 atoms): 74 to 302 s each on 16 vCPUs (AMD EPYC, Intel Xeon).", "RPBE single point on a slab in our DFT code, with a search for lower electronic states, 2 runs (112 to 124 atoms): 69 to 70 s each on 16 vCPUs (AMD EPYC).", "searches for saddles and their ends with a learned potential, and not DFT (124 atoms): 32 s on one shared H100.", "rev-vdW-DF2 force constants of an adsorbate by finite differences in our DFT code, 2 runs (124 atoms): 845 to 1,145 s each on 16 vCPUs (AMD EPYC)."]}